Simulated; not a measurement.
{"formula": "Sr2SnO4", "space_group": "P4_2/ncm", "property": "Raman spectrum", "method": {"name": "harmonic modes at Γ, from force constants, Born charges and Raman tensors by perturbation theory in r²SCAN, with Placzek's formula for a powder's areas at 532 nm and 300 K, off resonance", "program": "The DFT code, with our own scripts for the modes, their symmetries and their areas", "known_error": "In our tests on 40 insulators, half of 110 measured Raman lines were met within 1.4%, and nine in ten within 7%; the line of largest area was the one that is measured strongest in 8 of 10 crystals (whose spectra we took from memory), and no efficiency was set against a measured one."}, "notes": ["Strongest means of largest area. Widths aren't calculated, and a narrow line may stand taller.", "Only a few kinds of bond are examined in naming a mode's motion, so it may also stretch others.", "The values leave out spin–orbit coupling.", "The remaining notes are on the crystal's structure and ground state.", "The gap in r²SCAN is typically 20 to 30% too narrow, by our tests."], "values": {"lines_allowed_by_symmetry": 23, "strongest_line_cm-1": 573, "strongest_line_percent_of_area": 59, "strongest_line_efficiency_1e-9_per_cm_per_sr": 120, "total_efficiency_1e-9_per_cm_per_sr": 200, "lines": [{"frequency_cm-1": 56, "symmetry": "Eg", "area_percent_of_strongest": "<1", "kinetic_energy_and_motion": "O 72%, Sr 28%"}, {"frequency_cm-1": 81, "symmetry": "B1g", "area_percent_of_strongest": 21, "kinetic_energy_and_motion": "O 95%"}, {"frequency_cm-1": 103, "symmetry": "Eg", "area_percent_of_strongest": 1, "kinetic_energy_and_motion": "Sr 91%"}, {"frequency_cm-1": 118, "symmetry": "B1g", "area_percent_of_strongest": "<1", "kinetic_energy_and_motion": "Sr 94%"}, {"frequency_cm-1": 120, "symmetry": "A1g", "area_percent_of_strongest": 12, "kinetic_energy_and_motion": "Sr 90%"}, {"frequency_cm-1": 127, "symmetry": "Eg", "area_percent_of_strongest": 3, "kinetic_energy_and_motion": "Sr 81%, O 19%"}, {"frequency_cm-1": 131, "symmetry": "B2g", "area_percent_of_strongest": "<1", "kinetic_energy_and_motion": "Sr 79%, O 21%"}, {"frequency_cm-1": 147, "symmetry": "A1g", "area_percent_of_strongest": 4, "kinetic_energy_and_motion": "O 76%, Sr 24%"}, {"frequency_cm-1": 167, "symmetry": "Eg", "area_percent_of_strongest": 3, "kinetic_energy_and_motion": "Sr 98%"}, {"frequency_cm-1": 167, "symmetry": "B2g", "area_percent_of_strongest": "<1", "kinetic_energy_and_motion": "Sr 95%"}, {"frequency_cm-1": 201, "symmetry": "B2g", "area_percent_of_strongest": 1, "kinetic_energy_and_motion": "O 80%, Sr 20%"}, {"frequency_cm-1": 211, "symmetry": "A1g", "area_percent_of_strongest": 7, "kinetic_energy_and_motion": "Sr 85%"}, {"frequency_cm-1": 241, "symmetry": "Eg", "area_percent_of_strongest": "<1", "kinetic_energy_and_motion": "O 99%"}, {"frequency_cm-1": 263, "symmetry": "Eg", "area_percent_of_strongest": 7, "kinetic_energy_and_motion": "O 100%"}, {"frequency_cm-1": 346, "symmetry": "B1g", "area_percent_of_strongest": 3, "kinetic_energy_and_motion": "O 100%"}, {"frequency_cm-1": 358, "symmetry": "A1g", "area_percent_of_strongest": 3, "kinetic_energy_and_motion": "O 99%"}, {"frequency_cm-1": 373, "symmetry": "B2g", "area_percent_of_strongest": "<1", "kinetic_energy_and_motion": "O 98%"}, {"frequency_cm-1": 390, "symmetry": "Eg", "area_percent_of_strongest": 3, "kinetic_energy_and_motion": "O 100%"}, {"frequency_cm-1": 495, "symmetry": "Eg", "area_percent_of_strongest": 1, "kinetic_energy_and_motion": "O 99%; stretches Sn–O"}, {"frequency_cm-1": 555, "symmetry": "Eg", "area_percent_of_strongest": "<1", "kinetic_energy_and_motion": "O 100%; stretches Sn–O"}, {"frequency_cm-1": 573, "symmetry": "A1g", "area_percent_of_strongest": 100, "kinetic_energy_and_motion": "O 100%; stretches Sn–O"}, {"frequency_cm-1": 634, "symmetry": "B2g", "area_percent_of_strongest": "<1", "kinetic_energy_and_motion": "O 96%; stretches Sn–O"}, {"frequency_cm-1": 761, "symmetry": "Eg", "area_percent_of_strongest": "<1", "kinetic_energy_and_motion": "O 100%; stretches Sn–O"}], "optical_modes_by_where_symmetry_allows_them": {"Raman": "5A1g + 3B1g + 5B2g + 10Eg", "infrared": "7A2u + 12Eu", "neither Raman nor infrared": "3A1u + 3A2g + 8B1u + 3B2u"}, "mean_electronic_permittivity": 3.63}, "structure": {"origin_choice": 2, "cell": {"a": 5.772, "c": 12.503}, "sites": [["Sr", "8i", 0.0116, 0.0116, 0.1468], ["Sn", "4c", 0, 0, 0.5], ["O", "4a", 0.75, 0.25, 0], ["O", "4e", 0.25, 0.25, 0.4753], ["O", "8i", 0.0364, 0.0364, 0.6628]], "relaxed_in": "r²SCAN", "starting_structure": "a calculated one from the Materials Project"}, "ground_state": {"method": "r²SCAN", "program": "dft", "energy_above_hull_meV_per_atom": 0, "magnetic_order": "none"}, "notes_on_the_results": {"notes": ["In the vibration at 573 cm⁻¹, with the largest move of an atom taken as 0.1 Å, the first-order changes of length include 0.00 to +0.10 Å for Sn–O (2.04 to 2.06 Å long, and changing most at 2.06) and −0.10 to 0.00 Å for Sr–O (2.41 to 2.75 Å long, and changing most at 2.41).", "A separate calculation of its harmonic spectrum, by frozen waves, found no imaginary mode at its own wavevectors."]}, "run_times": {"this_property": ["r²SCAN DFPT Γ-point phonons, permittivity and Born charges with their ground state (28 atoms, 32 k-points, further k-points of its own for the field's response): 1.9 min on 16 vCPUs (AMD EPYC).", "r²SCAN DFPT Raman tensors and χ⁽²⁾ with their ground state (28 atoms, 18 k-points, 50-point k-mesh for the density and further k-points of its own for the field's response): 3.0 min on 16 vCPUs (AMD EPYC).", "Together these used 78 vCPU-minutes."]}}